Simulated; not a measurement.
{"formula": "LiWF6", "space_group": "P-1", "property": "band gap and magnetic moments under pressure", "method": {"name": "r²SCAN+U (U = 3 eV on W), from cells of slightly less and more volume with the shape and atoms relaxed, at 0 K", "program": "dft", "known_error": "In our tests of r²SCAN on nine mostly stiff crystals without moments, the gap's dE/d ln V was on average 1.0 eV from the measured one and its dE/dP 7 meV per GPa, though a soft crystal's error per GPa can be many times that, and those tests say nothing of a magnet's slopes."}, "notes": ["The slopes leave out spin–orbit coupling, which can change them.", "The remaining notes are on the crystal's structure and ground state.", "The gap in r²SCAN+U may be too narrow, but a U on Mo or W can also open a gap in a crystal that is really a metal.", "The magnetic orders were compared without spin–orbit coupling, which is strong on W, and can change which is lowest.", "r²SCAN+U can choose the wrong magnetic order, or give one to a crystal that really has none.", "A U can give moments to a compound with one d electron that really has none, as it does the metal SrVO₃, and VO₂, whose ions really pair."], "caution": "Some of these results are doubtful; see the notes after them.", "structure": {"cell": {"a": 5.081, "b": 5.014, "c": 5.333, "alpha": 64.19, "beta": 63.65, "gamma": 61.81}, "sites": [["Li", "1a", 0, 0, 0], ["W", "1h", 0.5, 0.5, 0.5], ["F", "2i", 0.1359, 0.7393, 0.7392], ["F", "2i", 0.2573, 0.6359, 0.2506], ["F", "2i", 0.3676, 0.1493, 0.7439]], "relaxed_in": "r²SCAN+U (U = 3 eV on W)", "starting_structure": "a calculated one from the Alexandria database"}, "values": {"gap_slope_with_pressure_meV_per_GPa": -36.7, "gap_slope_with_log_volume_eV": 0.51, "least_direct_gap_slope_with_log_volume_eV": -0.03, "log_moment_slope_with_log_volume": 0.01, "hydrostatic_bulk_modulus_GPa": 13.8}, "ground_state": {"method": "r²SCAN+U", "program": "dft", "energy_above_hull_meV_per_atom": 0, "band_gap_eV": 1.99, "band_gap_with_spin_orbit_eV": 1.9, "magnetic_order": "ferromagnetic", "kind_of_order_is_decided_in_this_method": false}, "notes_on_the_results": {"notes": ["With 2% less and more volume (steps of 0.02 in ln V), and the shape and atoms relaxed, in the same magnetic order, the pressure changes by +0.31 and −0.25 GPa, which is a bulk modulus of 13.8 GPa. Each 1% of volume changes a by 0.46%, b by 0.51% and c by 0.14%, and the angles too.", "The r²SCAN+U gap changes by −11 meV when squeezed and by +10 meV when stretched, so dE/d ln V is 0.51 eV and dE/dP is −36.7 meV per GPa.", "The least direct gap changes by +1 meV when squeezed and by −1 meV when stretched, so its dE/d ln V is −0.03 eV and its dE/dP is 2.0 meV per GPa.", "The integral of the spin density's size, which is 0.13 μB per atom, changes by −0.01% when squeezed and by +0.01% when stretched, so d ln m/d ln V is 0.01. The net moment doesn't change.", "A slope of under 1 eV in the volume is within the method's error, so even its sign is unsure.", "The remaining notes are on the crystal's structure and ground state.", "The magnetic order is undecided, since the lowest states are too close to rank with confidence.", "The gap depends on the order: in r²SCAN+U and on the same k-points, another state, with opposed spins and no net moment, has a gap that is 0.08 eV wider."]}, "run_times": {"this_property": ["r²SCAN+U relaxation in a fixed cell, 11 runs (8 atoms, 392 k-points, spin-polarised): from 7 s (1 step) to 32 s (6 steps) on 16 vCPUs, summing to 4.2 min.", "r²SCAN+U single point with band energies, 3 runs (8 atoms, 392 k-points, bands at 156 k-points, spin-polarised): 8 to 10 s each on 16 vCPUs (AMD EPYC), summing to 27 s.", "Together these used 75 vCPU-minutes."]}}